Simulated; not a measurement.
{"formula": "SrMg3Ir2", "space_group": "P6/mmm", "property": "plasma frequency and Fermi velocity", "method": {"name": "r²SCAN", "program": "The DFT code and BoltzTraP2 26.3.1", "known_error": "In our tests on 28 metals, its plasma frequencies missed the measured ones by 13% in the median and were mostly too high, most of all in the magnets Fe and FeSn, at 1.7 and 2.6 times the measured."}, "notes": ["BoltzTraP2 interpolated the bands from 840 irreducible k-points. The sums over the Fermi surface are at 300 K, without spin–orbit coupling. The plasma frequency is Drude's, unscreened. All electrons are taken to have one mean free path λ, which isn't calculated. Correlations that make electrons heavier are left out."], "values": {"plasma_frequency_eV": 3.51, "rms_fermi_velocity_1e5_m_per_s": 4.62, "resistivity_times_mean_free_path_1e-16_ohm_m2": 21.4, "lowest_plasma_frequency_eV": 2.19, "highest_plasma_frequency_eV": 5.23, "resistivity_times_mean_free_path_along_best_axis_1e-16_ohm_m2": 11.1, "resistivity_times_mean_free_path_along_worst_axis_1e-16_ohm_m2": 39.8}, "structure": {"cell": {"a": 9.898, "c": 4.408}, "sites": [["Sr", "1a", 0, 0, 0], ["Sr", "2d", "1/3", "2/3", 0.5], ["Mg", "3f", 0.5, 0, 0], ["Mg", "6k", 0.2912, 0, 0.5], ["Ir", "6l", 0.1729, 0.3458, 0]], "relaxed_in": "r²SCAN", "starting_structure": "a calculated one from the Alexandria database"}, "ground_state": {"method": "r²SCAN", "program": "dft", "energy_above_hull_meV_per_atom": 71, "magnetic_order": "none"}, "notes_on_the_results": {"notes": ["The plasma frequency is 2.19 eV in the ab plane and 5.23 along c, with a root mean square of 3.51. On their own k-mesh, these sums have 0.46 states per eV and atom at the Fermi level.", "The resistivity times λ is 39.8 × 10⁻¹⁶ Ω m² in the ab plane and 11.1 along c, with a harmonic mean of 21.4."]}, "run_times": {"this_property": ["r²SCAN single point with band energies, 9 runs (18 atoms, 144 k-points): from 15 s (bands at 30 k-points) to 78 s (bands at 840 k-points) on 16 vCPUs (Intel Xeon), summing to 5.7 min.", "BoltzTraP2, band interpolation and Boltzmann transport, 5 runs (18 atoms, 10 bands): from 3 s (30 irreducible k-points) to 13 s (840 irreducible k-points) on 4 vCPUs (AMD EPYC), summing to 31 s.", "Together these used 93 vCPU-minutes."]}}